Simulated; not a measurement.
{"formula": "Sr2CaSe3", "space_group": "Immm", "property": "lattice thermal conductivity", "of": {"temperature_K": 600}, "method": {"name": "the phonons' Boltzmann equation with three-phonon, four-phonon and isotope scattering, and wave-like tunnelling between branches, on forces from r²SCAN+rVV10", "program": "The DFT code, phono3py 4.13 and FourPhonon 1.3, with our own scripts for the force constants", "known_error": "In our test of r²SCAN near 300 K on 44 crystals that are bonded in three dimensions, it lay typically 13% above single crystals' measured values and 50% above polycrystals', and one in ten was off by a factor of 2."}, "notes": ["Sr and Ca are ordered here on sites with like surroundings, over which a real sample may mix them at random. The conductivity is the ordered model's. Scattering by disorder is left out, so the disordered alloy's may be several times lower, above all where it mixes unlike masses.", "The conductivity is a mean over directions, for the perfect lattice as it is at 0 K, whether or not that survives to this temperature.", "The force constants were fitted to the forces in 156 randomly displaced supercells, with Born charges found by perturbation theory with r²SCAN.", "The strongest bonds set the cubic forces' share, which says little of a loosely held atom.", "The carriers' medians are weighted by the heat that each mode carries, and that of the free path needn't be the product of the other two. These medians follow whichever modes still carry the heat, so more scattering can raise them.", "Branches are counted from the lowest at each wavevector.", "The phonons' mesh has 2,210 wavevectors, and a listed mode's share of the heat is that of all its equivalent wavevectors together. The modes nearest Γ also stand for the longer waves that the mesh misses, so their shares, and those of the lowest frequencies, depend on the mesh. The four-phonon rates are sampled at random, so the lifetime and share of a mode that is scattered mostly that way can be far off.", "Tunnelling between branches is in the conductivity, and is left out of the shares of the heat and of the medians.", "An element's sites are numbered in the order in which the structure lists them.", "Wavevectors q are in the reciprocal axes of the conventional cell.", "The remaining notes are on the crystal's structure and ground state.", "The gap in r²SCAN+rVV10 is typically 20 to 30% too narrow, by our tests."], "values": {"conductivity_W_per_m_K": 4.3, "conductivity_by_axis_W_per_m_K": {"a": 4.3, "b": 4.5, "c": 4.0}, "isotopically_pure_conductivity_W_per_m_K": 4.3, "conductivity_in_100_nm_grains_W_per_m_K": 3.1, "conductivity_by_axis_within_one_100_nm_grain_W_per_m_K": {"a": 3.2, "b": 3.3, "c": 2.8}, "frequency_below_which_heat_is_carried_in_100_nm_grains_cm-1": {"50%": 77, "90%": 124}, "percent_of_heat_by_the_lowest_three_branches_in_100_nm_grains": 61, "lattice_thermal_diffusivity_mm2_per_s": 3.0, "isochoric_heat_capacity_MJ_per_m3_K": 1.42, "heat_carriers": {"median_free_path_nm": 16, "median_speed_km_per_s": 2.2, "median_lifetime_ps": 7.1, "percent_of_heat_capacity_that_carries_half_the_heat": 3.7}, "frequency_below_which_heat_is_carried_cm-1": {"50%": 63, "90%": 115}, "percent_of_heat_by_frequency_cm-1": {"0 to 20": 17, "20 to 40": 14, "40 to 60": 17, "60 to 80": 18, "80 to 100": 18, "100 to 120": 9, "120 to 140": 5, "over 140": 4}, "percent_of_heat_by_branch": {"1": 36, "2": 18, "3": 16, "4": 7, "5": 5, "6": 4, "7 to 18": 13}, "modes_that_carry_the_most_heat": [{"branch": 1, "at": "q = (1/17, 0, 0)", "equivalent_wavevectors": 2, "frequency_cm-1": 11, "speed_km_per_s": 2.4, "lifetime_ps": 500, "percent_of_heat": 2.7}, {"branch": 1, "at": "q = (0, 1/13, 0)", "equivalent_wavevectors": 2, "frequency_cm-1": 10, "speed_km_per_s": 2.3, "lifetime_ps": 560, "percent_of_heat": 2.6}, {"branch": 1, "at": "q = (0, 0, 1/5)", "equivalent_wavevectors": 2, "frequency_cm-1": 12, "speed_km_per_s": 2.4, "lifetime_ps": 360, "percent_of_heat": 2.3}, {"branch": 2, "at": "q = (0, 1/13, 0)", "equivalent_wavevectors": 2, "frequency_cm-1": 10, "speed_km_per_s": 2.3, "lifetime_ps": 480, "percent_of_heat": 2.2}, {"branch": 1, "at": "q = (1/17, 1/13, 1/5)", "equivalent_wavevectors": 8, "frequency_cm-1": 19, "speed_km_per_s": 2.4, "lifetime_ps": 120, "percent_of_heat": 2.1}, {"branch": 1, "at": "q = (1/17, 0, 1/5)", "equivalent_wavevectors": 4, "frequency_cm-1": 16, "speed_km_per_s": 2.3, "lifetime_ps": 200, "percent_of_heat": 1.9}, {"branch": 2, "at": "q = (1/17, 0, 1/5)", "equivalent_wavevectors": 4, "frequency_cm-1": 16, "speed_km_per_s": 2.4, "lifetime_ps": 150, "percent_of_heat": 1.5}, {"branch": 1, "at": "q = (1/17, 2/13, 1/5)", "equivalent_wavevectors": 8, "frequency_cm-1": 25, "speed_km_per_s": 2.3, "lifetime_ps": 73, "percent_of_heat": 1.0}], "heat_capacity_weighted_anharmonic_linewidth_percent_of_frequency": 2.4, "that_linewidth_without_four_phonon_scattering_percent": 1.1, "cubic_forces_at_classical_thermal_displacements_percent_of_harmonic": 26, "four_phonon_percent_of_heat_carrying_phonons_scattering": 19, "tunnelling_percent_of_conductivity": 5}, "structure": {"cell": {"a": 4.332, "b": 6.15, "c": 13.011}, "sites": [["Sr", "4i", 0, 0, 0.3326], ["Ca", "2a", 0, 0, 0], ["Se", "2d", 0.5, 0, 0.5], ["Se", "4j", 0.5, 0, 0.1593]], "relaxed_in": "r²SCAN+rVV10", "starting_structure": "a calculated one from the Alexandria database"}, "ground_state": {"method": "r²SCAN+rVV10", "program": "dft", "energy_above_hull_meV_per_atom": 14, "magnetic_order": "none"}, "notes_on_the_results": {"notes": ["The conductivity would be 36% higher without four-phonon scattering, and 1% lower in the relaxation-time approximation.", "Our own correction for the longest sound waves, which phono3py's mesh samples poorly, gives 7% of the conductivity.", "The grains' walls are taken to scatter every phonon. The conductivity in grains includes 0.23 W/(m K) of tunnelling, which was calculated again with the walls' scattering added to the modes' widths. The values by axis within one grain include tunnelling.", "Tunnelling isn't calculated again for the mean values without four-phonon scattering and with one isotope of each element, but is held at 0.23 W/(m K).", "By the fitted force constants, the lowest optical mode at Γ is 95 cm⁻¹, moving the atoms mostly along b, with 54% of its kinetic energy on Sr and 46% on Se (46% on Se2); and the lowest mode of the waves that double the cell, at the zone-boundary point q = (0, 0, 1), is 55 cm⁻¹, moving the atoms mostly along b, with 56% of its kinetic energy on Sr and 44% on Se (44% on Se2). A mode can be low because its atoms are heavy, so these shares needn't show which atom is held most loosely.", "A separate calculation of its harmonic spectrum, by frozen waves, found no imaginary mode at its own wavevectors."]}, "run_times": {"this_property": ["Drawing of randomly displaced supercells: 1 s on 4 vCPUs (AMD EPYC).", "r²SCAN+rVV10 single point, 114 runs: from 6 s (24 atoms, 16 k-points) to 52 s (30 atoms, 12 k-points) on 16 vCPUs, summing to 21 min.", "r²SCAN+rVV10 single point, 46 runs: from 12 s (18 atoms, 12 k-points) to 21 s (30 atoms, 6 k-points) on 4 vCPUs (AMD EPYC), summing to 12 min.", "r²SCAN DFPT permittivity and Born charges with their ground state (6 atoms, 48 k-points, further k-points of its own for the field's response): 42 s on 4 vCPUs (AMD EPYC).", "phono3py and FourPhonon, phonon Boltzmann transport with three-phonon scattering and randomly sampled four-phonon processes, after a fit of force constants to given forces (6 atoms, 2,210 three-phonon q-points): 5.7 min on 16 vCPUs (Intel Xeon).", "Together these used 8.0 vCPU-hours."]}}